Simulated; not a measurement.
{"formula": "Ti2Ni4Cu3", "space_group": "P-3m1", "property": "Bader charges", "method": {"name": "r²SCAN, with Bader's analysis of the density", "program": "our DFT code", "known_error": "In our tests on over 100 crystals, our DFT code's and VASP's mean charges of an element differed by 0.01 e in the median, and by about 0.3 e at most, in perchlorates, where our DFT code's match a calculation with all the electrons."}, "notes": ["Sites are numbered by element in the order of the structure's list, and are given only where an element's atoms differ by 0.05 e or more.", "A Bader charge is not an oxidation state: in a salt it's usually smaller, and in an alloy it also counts how the atoms share the space.", "Our own script averages the atoms' charges, and gives any maximum of the density on a bond between two like atoms of a non-metal or metalloid to those atoms.", "Electrons between the atoms, as in an electride, count as an atom's unless the density has a maximum there."], "structure": {"cell": {"a": 4.039, "c": 7.524}, "sites": [["Ti", "2d", "1/3", "2/3", 0.2202], ["Ni", "2c", 0, 0, 0.3326], ["Ni", "2d", "1/3", "2/3", 0.89], ["Cu", "1a", 0, 0, 0], ["Cu", "2d", "1/3", "2/3", 0.5592]], "relaxed_in": "r²SCAN", "starting_structure": "a calculated one from the Alexandria database"}, "values": {"mean_charges_e": {"Ti": 1.43, "Ni": -0.53, "Cu": -0.25}, "charges_of_unlike_sites_e": {"Ni1": -0.45, "Ni2": -0.6}, "mean_basin_volumes_Å3": {"Ti": 9.2, "Ni": 12.9, "Cu": 12.1}}, "ground_state": {"method": "r²SCAN", "program": "our DFT code", "energy_above_hull_meV_per_atom": 81, "magnetic_order": "none"}, "run_times": {"this_property": ["Our DFT code, r²SCAN single point with Bader charges (9 atoms, 1,029 k-points): 65 s on 4 vCPUs (Intel Xeon)."]}}